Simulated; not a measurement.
{"formula": "Ba3VS5", "space_group": "Pnma", "property": "dielectric response", "method": {"name": "r²SCAN+rVV10 finite displacements for the vibrations and the Born charges, by forces and Berry phases, and HSE06 perturbation theory for the electronic permittivity, at 0 K, in its magnetic order", "program": "dft", "known_error": "In our tests of this method on magnetic insulators in which HSE06 gave a value, most of them with a U, the electronic permittivity was typically 5% from the measured one (12 crystals, whose mean errors reached 10%), and the static one typically 7% (15, many measured at room temperature, whose mean errors reached 21%)."}, "notes": ["Perturbation theory here doesn't take r²SCAN with spin, so the electronic permittivity is HSE06's, on the same structure.", "The indices and the reflectance, at normal incidence, hold well below the gap and above the vibrations, and the polarisability is by Clausius and Mossotti's relation. A single permittivity is a mean over directions, and the single index and the reflectance follow from the mean electronic permittivity. The principal indices are listed lowest first, and the birefringence is their spread.", "Tensors have x along a and y in the plane of a and b, and a Born tensor is that of the atom at its site's listed position, with a row for each direction of the field. An element's sites are numbered in the structure's order.", "The listed frequencies are harmonic, at Γ and transverse, with each degenerate set given once. Stability away from Γ wasn't calculated.", "The remaining notes are on the crystal's structure and ground state.", "Without a U, the gap in r²SCAN+rVV10 of a compound with moments on an open d shell can be several times too narrow.", "r²SCAN+rVV10 can choose the wrong magnetic order, or give one to a crystal that really has none."], "caution": "Some of these results are doubtful; see the notes after them.", "values": {"static_permittivity": 13.6, "electronic_permittivity": 5.45, "ionic_permittivity": 8.16, "refractive_index": 2.33, "principal_refractive_indices": [2.305, 2.348, 2.351], "birefringence": 0.045, "reflectance_below_the_gap": 0.16, "electronic_polarisability_Å3_per_formula_unit": 35.2, "static_permittivity_tensor": [[12.9, 0, 0], [0, 14.4, 0], [0, 0, 13.5]], "electronic_permittivity_tensor": [[5.53, 0, 0], [0, 5.51, 0], [0, 0, 5.31]], "born_charges_e": [{"site": "Ba1", "mean": 3.01, "tensor": [[2.93, 0, -0.36], [0, 2.96, 0], [0.33, 0, 3.13]]}, {"site": "Ba2", "mean": 2.55, "tensor": [[2.41, 0.21, 0.63], [0.17, 2.87, 0.16], [0.38, 0.08, 2.37]]}, {"site": "V", "mean": 2.76, "tensor": [[3.09, 0, 0.59], [0, 3.43, 0], [0.82, 0, 1.75]]}, {"site": "S1", "mean": -1.98, "tensor": [[-3.19, 0, 0.3], [0, -1.48, 0], [-0.13, 0, -1.28]]}, {"site": "S2", "mean": -2.74, "tensor": [[-2.75, 0, 0.16], [0, -2.75, 0], [0.55, 0, -2.74]]}, {"site": "S3", "mean": -1.77, "tensor": [[-1.61, 0, -0.59], [0, -1.65, 0], [-0.67, 0, -2.05]]}, {"site": "S4", "mean": -2.18, "tensor": [[-1.65, -0.11, 0.1], [-0.46, -3.13, -1.01], [-0.11, -0.76, -1.78]]}], "infrared_active_frequencies_cm-1": [59, 64, 67, 70, 70, 75, 78, 84, 92, 96, 107, 114, 117, 122, 125, 129, 129, 131, 133, 136, 146, 148, 158, 161, 172, 174, 187, 188, 195, 196, 203, 214, 221, 399, 403, 444, 449, 457, 492, 493], "permittivity_that_each_adds": [0.01, 0.25, 0.06, 0.0, 0.27, 0.31, 0.01, 0.04, 0.0, 0.26, 0.43, 0.37, 1.04, 0.19, 0.02, 1.29, 0.24, 0.05, 0.06, 1.35, 0.18, 0.06, 0.27, 0.13, 0.61, 0.04, 0.0, 0.01, 0.0, 0.0, 0.04, 0.01, 0.01, 0.03, 0.01, 0.15, 0.01, 0.27, 0.08, 0.0], "other_optical_frequencies_cm-1": [45, 46, 48, 54, 59, 60, 63, 65, 70, 70, 70, 71, 71, 77, 77, 77, 79, 85, 87, 94, 96, 100, 102, 107, 112, 114, 116, 122, 123, 127, 129, 131, 132, 133, 139, 141, 144, 145, 157, 159, 162, 162, 167, 169, 175, 184, 184, 184, 193, 195, 198, 198, 204, 209, 209, 210, 407, 409, 447, 456, 458, 474, 475, 488, 491], "highest_polar_longitudinal_frequency_cm-1": 504}, "structure": {"cell": {"a": 11.946, "b": 9.568, "c": 8.63}, "sites": [["Ba", "4c", 0.0216, 0.25, 0.1078], ["Ba", "8d", 0.1817, 0.0205, 0.587], ["V", "4c", 0.4048, 0.25, 0.8088], ["S", "4c", 0.2247, 0.25, 0.8633], ["S", "4c", 0.2646, 0.25, 0.3215], ["S", "4c", 0.4929, 0.25, 0.0281], ["S", "8d", 0.0526, 0.559, 0.1841]], "relaxed_in": "r²SCAN+rVV10", "starting_structure": "a guess, made by putting other elements into another crystal's structure, and relaxing or resizing it with learned potentials"}, "ground_state": {"method": "r²SCAN+rVV10", "program": "dft", "energy_above_hull_meV_per_atom": 0, "magnetic_order": "antiferromagnetic"}, "notes_on_the_results": {"notes": ["Of the 8.16 that the ions add to the mean permittivity, 1.35 comes from the vibration at 136 cm⁻¹ (kinetic energy 56% S and 37% Ba), 1.29 from that at 129 cm⁻¹ (72% S and 24% Ba) and 1.04 from that at 117 cm⁻¹ (53% Ba, 36% S and 10% V). The lowest vibration that adds 0.1 or more is at 64 cm⁻¹ (89% Ba), and adds 0.25. The polar vibrations' mean frequency, weighted by what each adds and taken over inverse squares, is 117 cm⁻¹.", "The lowest optical vibration's kinetic energy is 92% Ba, and the highest one's 53% S and 47% V.", "Where the gap without exact exchange is narrow or closed, as it is here, HSE06's electronic permittivity can be far off.", "The structure's symmetry forbids piezoelectricity.", "For comparison, the crystal was relaxed again and calculated wholly in PBEsol, with a U of 2.4 eV on V, without dispersion forces. Its volume there is 2.9% smaller. Its gap on the k-mesh is then 0.86 eV. That gives a mean electronic permittivity of 6.94 and a static one of 16.3, with the lowest vibration at 43 cm⁻¹. That relaxation, and any run in PBEsol with phonons or Berry phases, count in this record's times, but not in its values."]}, "run_times": {"this_property": ["r²SCAN+rVV10 finite-difference Γ-point phonons with their ground state (36 atoms, 54 k-points, spin-polarised): 2.1 h on 16 vCPUs (Intel Xeon).", "r²SCAN+rVV10 single point with Berry-phase polarisation, 33 runs (36 atoms, 80 k-points, spin-polarised): 73 s to 8.6 min each on 16 vCPUs, summing to 2.1 h.", "HSE06 single point (36 atoms, 12 k-points, spin-polarised): 2.1 min on 16 vCPUs (Intel Xeon).", "HSE06 DFPT permittivity and Born charges with their ground state (36 atoms, 12 k-points, further k-points of its own for the field's response, spin-polarised): 48 min on 32 vCPUs (Intel Xeon).", "PBEsol+U single point, 4 runs (36 atoms, spin-polarised): from 14 s (12 k-points) to 41 s (64 k-points) on 16 vCPUs (AMD EPYC), summing to 94 s.", "PBEsol+U search for the lowest filling of the orbitals (36 atoms, 4 k-points, spin-polarised, light settings): 2.9 min on 4 vCPUs (AMD EPYC).", "PBEsol+U relaxation (36 atoms, 24 k-points, spin-polarised, 6 steps): 50 s on 16 vCPUs (AMD EPYC).", "PBEsol+U single point with band energies, 2 runs (36 atoms, 54 k-points, spin-polarised): 63 s (bands at 41 k-points) and 84 s (bands at 77 k-points) on 16 vCPUs (AMD EPYC).", "PBEsol+U DFPT Γ-point phonons, permittivity and Born charges with their ground state (36 atoms, 24 k-points, further k-points of its own for the field's response, spin-polarised): 27 min on 16 vCPUs (Intel Xeon).", "Together these used 102 vCPU-hours."]}}